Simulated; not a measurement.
{"formula": "CeMgNi4", "space_group": "F-43m", "property": "vacancy", "of": {"defect": "Ce vacancy", "ends_as": "Mg on Ce's site beside a vacancy of Mg", "charge": 0}, "method": {"name": "r²SCAN supercell, relaxed in a fixed cell", "program": "dft", "known_error": "In 25 pure metals the vacancy's energy was 0.3 eV from the measured one on average and up to 1.1 eV off; no alloy or metallic compound was checked, and of magnetic compounds only two oxides, whose O vacancies were 0.3 and 0.9 eV too high."}, "notes": ["It is in a supercell of 48 atoms that repeats every 9.8 Å.", "Without a U, a semilocal functional misjudges the 4f shell of Ce. So a vacancy that changes the number of 4f electrons may be 1 eV or more off, and in an oxide one that adds to them is probably too cheap.", "In the compound the chemical potential of Ce is at most its element's, and wherever it is lower, the vacancy costs less by as much.", "The remaining notes are on the crystal's structure and ground state.", "r²SCAN leaves the 4f electron of trivalent Ce at the Fermi level, which can make an insulator a metal. A partly filled 4f shell has several states in r²SCAN, and a calculation can end in one that is up to 0.1 eV per atom above the lowest."], "caution": "Some of these results are doubtful; see the notes after them.", "structure": {"cell": {"a": 6.962}, "sites": [["Ce", "4a", 0, 0, 0], ["Mg", "4c", 0.25, 0.25, 0.25], ["Ni", "16e", 0.6236, 0.6236, 0.6236]], "relaxed_in": "r²SCAN", "starting_structure": "a calculated one from the Materials Project"}, "values": {"formation_energy_with_its_atom_put_in_its_element_eV": 2.22, "the_same_with_no_atom_moved_eV": 4.26, "element_as": "fcc Ce (space group Fm-3m)", "change_of_net_moment_muB": 0.0}, "ground_state": {"method": "r²SCAN", "program": "dft", "energy_above_hull_meV_per_atom": 0, "magnetic_order": "none"}, "notes_on_the_results": {"notes": ["The energy with no atom moved is rough, since it adds the gain by relaxing as found on the relaxation's coarser k-points.", "Relaxing moves the nearest atoms: 12 Ni by 0.02 Å outwards on average; 4 Mg by 0.30 to 2.42 Å inwards. One Mg atom moves into the empty site and leaves its own, so the defect is an antisite beside a vacancy of Mg. The distances that shorten by 0.4 Å or more, to under 3.6 Å, are 3 Mg–Mg from 4.92 to 2.99 Å, 3 Mg–Ni from 4.53 to 3.00 Å and 3 Mg–Ni from 5.71 to 3.46 Å.", "The final run's finer k-points raised the vacancy's energy by 0.08 eV, which is included. A learned potential (PET-OMat) gave DFT its first guess. It also pushed the atoms around this vacancy to look for other minima, and the lowest that it reached in that way led DFT to the form that counts. Such a search can miss a still lower one. Also relaxed: the same site from its first guess, 0.06 eV higher (its largest move is Mg's 0.87 Å and its shortest new contact is Mg–Mg at 3.51 Å)."]}, "run_times": {"this_property": ["The learned potential PET-OMat, relaxations of a supercell with a vacancy (47 atoms, 1 defect position): 32 s on 16 vCPUs (AMD EPYC).", "r²SCAN relaxation in a fixed cell, 4 runs (3×3×3 k-mesh): from 16 s (47 atoms, 8 steps) to 45 s (47 atoms, 5 steps) on 16 vCPUs, summing to 1.7 min.", "r²SCAN single point, 8 runs (47 atoms): from 20 s (3×3×3 k-mesh, spin-polarised) to 2.7 min (6×6×6 k-mesh) on 16 vCPUs, summing to 5.9 min.", "r²SCAN single point, 3 runs: from 2 s (6 atoms, 6×6×6 k-mesh) to 18 s (47 atoms, 3×3×3 k-mesh) on 4 vCPUs (AMD EPYC), summing to 26 s.", "Together these used 2.2 vCPU-hours.", "Its runs, timed or not, include those on the perfect crystal, but not any shared ones behind its element's energy."]}}